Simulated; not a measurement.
{"material": "amorphous Si₅₀Li₃₂Al₁₈ oxide", "family": "silicate glasses and oxynitrides", "design": {"base": "Si", "second": "Al", "second_percent": 18, "third": "Li", "third_percent": 32, "fourth": null, "fourth_percent": 0, "nitrogen": 0}, "nominal_atomic_percent": {"Al": 7.41, "Li": 13.17, "O": 58.85, "Si": 20.58}, "method": "One cell of this glass, which learned potentials quenched from the melt and DFT then relaxed. One cell's values scatter about the glass's. Springs kept the hot anions from pairing. So fast a quench leaves more disorder than a real glass has, and the composition may really crystallise or unmix. VASP then calculated the cells in r²SCAN+rVV10 at one k-point, without spin. A cell counts as relaxed if no force is over 0.15 eV/Å. A learned potential proposes how the ions follow a strain or a field, and directions in which it slides are pinned. That can leave one cell's modulus a fifth too high. The moduli are Voigt's averages, an upper bound. Neighbours are counted within 1.32 times the cation's usual distance to its three nearest anions, and their means are over the cations. The mean bond length averages each kind of bond's median. The formation energy is from the elements' crystals and molecules, whose runs had their own cutoff and k-meshes, with no correction. The electrons' responses are plain r²SCAN's. The spectrum is of independent electrons on a finer mesh, with the empty bands raised by HSE06's shift. Tauc's line is fitted where α is 30,000 to 200,000 per cm, and no gap is given where it ends well below the cells' lowest transitions. The index is at 633 nm, from ε∞ in a finite field, with that spectrum's dispersion.", "check_against_measurements": {"summary": "Against measurements on dense films and bulk glasses of oxides and oxynitrides, this method's mean error, and its root-mean-square error in a change, were: density 1% low and 5% (45 cases); Young's modulus 18% low and 21% (29 cases); index 1% high and 3% (34 cases); dielectric constant κ 3% low and 37% (76 cases); Tauc gap 13% low and 23% (31 cases, and 1 with no value). Over amorphous materials of all sorts, they were 1% high and 2% for 50 bond lengths, and 1% high and 13% for 53 coordination numbers. No formation energy or thermal conductivity was compared.", "properties": {"density": {"bar": "met", "least_change_taken_as_resolved": "12%"}, "Young's modulus": {"bar": "missed, with an error in a change of 21% (23% among films), against a bar of 11% and 64% for predicting no change", "least_change_taken_as_resolved": "26%"}, "refractive index": {"bar": "missed, with an error in a change of 4.1% among films, against a bar of 3.5% and 19% for predicting no change", "least_change_taken_as_resolved": "7%"}, "dielectric constant κ": {"bar": "missed, with an error in a change of 37% (45% among films), against a bar of 15% and 90% for predicting no change", "least_change_taken_as_resolved": "57%"}, "Tauc gap": {"bar": "missed, with an error in a change of 23%, against a bar of 9% and 39% for predicting no change", "least_change_taken_as_resolved": "26%"}, "mean bond length": {"bar": "missed, with an error in a change of 2.7% among films, against a bar of 2% and 22% for predicting no change", "least_change_taken_as_resolved": "4%"}, "mean coordination number": {"bar": "missed, with an error in a change of 13% (15% among films), against a bar of 10% and 69% for predicting no change", "least_change_taken_as_resolved": "17%"}}}, "atoms_in_the_cell": {"Al": 8, "Li": 14, "O": 61, "Si": 21}, "density_g_per_cm3": 2.476, "youngs_modulus_gpa": 81.143, "mean_coordination": 4.023, "mean_bond_length_angstrom": 1.776, "formation_energy_ev_per_atom": -2.911, "static_dielectric_constant": 6.082, "refractive_index": 1.548, "tauc_gap_ev": 6.721, "bulk_modulus_gpa": 57.039, "shear_modulus_gpa": 32.126, "electronic_dielectric_constant": 2.366, "hse06_gap_between_levels_at_gamma_ev": 6.262, "failures": [], "structure_from_the_learned_potential": {"cubic_cell_side_angstrom": 10.806, "positions_angstrom": {"Al": [[0.262, 7.459, 5.719], [0.126, 3.443, 1.841], [4.405, 1.102, 9.737], [10.592, 4.701, 5.484], [8.907, 10.455, 1.93], [7.306, 6.436, 2.739], [2.914, 10.551, 3.965], [3.002, 7.502, 10.158]], "Li": [[8.532, 1.398, 7.882], [4.547, 5.373, 2.198], [6.01, 1.471, 3.854], [3.041, 0.627, 7.328], [0.096, 1.218, 7.417], [2.376, 8.33, 7.082], [6.9, 4.228, 8.882], [9.597, 2.035, 4.074], [8.995, 9.264, 5.319], [0.316, 10.221, 3.986], [0.831, 8.879, 1.251], [7.696, 3.394, 5.756], [4.537, 3.444, 0.338], [1.397, 2.764, 8.684]], "O": [[0.307, 5.425, 9.151], [4.479, 6.905, 5.202], [7.156, 3.124, 1.518], [5.454, 0.843, 8.387], [4.558, 2.998, 7.199], [5.478, 1.617, 0.206], [0.687, 10.522, 8.672], [8.055, 1.945, 10.123], [0.472, 8.538, 7.125], [5.94, 1.008, 5.938], [9.208, 7.46, 6.041], [0.128, 3.005, 5.224], [7.542, 0.542, 1.447], [10.26, 0.638, 2.478], [8.916, 4.82, 6.008], [0.725, 5.735, 6.673], [3.369, 2.53, 9.552], [9.586, 10.631, 6.873], [10.527, 8.507, 4.203], [1.8, 8.789, 10.458], [8.186, 9.684, 3.346], [7.178, 4.887, 3.424], [6.609, 7.743, 3.951], [9.497, 3.583, 2.813], [3.693, 10.458, 5.755], [6.154, 6.553, 1.42], [10.476, 2.779, 0.339], [3.184, 10.704, 9.392], [7.298, 8.272, 10.475], [6.011, 9.077, 1.735], [5.079, 4.473, 9.379], [6.804, 6.438, 6.31], [2.021, 7.607, 5.359], [8.551, 6.148, 8.236], [9.522, 6.903, 10.539], [4.652, 7.99, 10.453], [3.008, 6.348, 3.129], [7.197, 2.748, 7.44], [8.817, 4.367, 9.939], [2.679, 6.289, 0.548], [10.118, 2.404, 8.563], [1.456, 0.682, 4.729], [1.139, 0.46, 0.28], [2.611, 3.067, 4.522], [7.65, 2.4, 4.102], [5.929, 8.974, 6.188], [9.324, 9.016, 8.975], [2.454, 6.989, 8.513], [9.565, 9.307, 0.788], [1.784, 1.946, 6.976], [10.758, 6.038, 4.334], [8.918, 6.975, 2.57], [5.775, 10.332, 4.031], [3.567, 8.896, 3.677], [3.896, 3.623, 2.147], [1.512, 2.198, 2.264], [1.708, 10.235, 2.559], [0.73, 7.284, 2.133], [3.788, 1.145, 3.227], [1.136, 4.766, 2.042], [2.527, 4.433, 8.137]], "Si": [[1.897, 6.134, 1.922], [9.546, 5.727, 9.448], [5.825, 1.957, 7.289], [1.721, 10.301, 9.912], [1.557, 2.166, 5.416], [7.033, 1.777, 0.596], [6.638, 9.287, 3.18], [8.909, 8.405, 10.411], [10.333, 7.194, 3.251], [10.347, 9.62, 7.864], [8.397, 6.231, 6.629], [3.951, 3.716, 8.565], [5.964, 7.933, 0.543], [1.538, 5.711, 8.111], [7.866, 3.5, 2.951], [0.984, 0.672, 1.867], [3.09, 2.593, 3.024], [3.206, 7.483, 4.308], [9.44, 2.831, 9.93], [5.281, 10.369, 5.598], [5.928, 7.492, 5.491]]}}, "structure_relaxed_by_dft": {"cubic_cell_side_angstrom": 10.8, "positions_angstrom": {"Al": [[0.257, 7.454, 5.71], [0.129, 3.433, 1.855], [4.401, 1.103, 9.734], [10.59, 4.697, 5.475], [8.906, 10.451, 1.943], [7.294, 6.428, 2.739], [2.922, 10.54, 3.964], [2.996, 7.502, 10.146]], "Li": [[8.531, 1.387, 7.876], [4.568, 5.371, 2.207], [5.954, 1.477, 3.835], [3.052, 0.616, 7.344], [0.106, 1.219, 7.419], [2.376, 8.344, 7.062], [6.915, 4.228, 8.869], [9.592, 2.021, 4.081], [8.974, 9.263, 5.293], [0.317, 10.221, 4.008], [0.823, 8.88, 1.252], [7.674, 3.406, 5.739], [4.538, 3.459, 0.329], [1.407, 2.767, 8.693]], "O": [[0.31, 5.43, 9.148], [4.473, 6.885, 5.2], [7.161, 3.123, 1.509], [5.436, 0.852, 8.373], [4.556, 3.015, 7.183], [5.476, 1.618, 0.202], [0.679, 10.521, 8.672], [8.053, 1.938, 10.112], [0.468, 8.534, 7.118], [5.928, 1.016, 5.928], [9.201, 7.459, 6.035], [0.136, 3.001, 5.221], [7.544, 0.535, 1.443], [10.258, 0.643, 2.493], [8.916, 4.814, 6.002], [0.721, 5.735, 6.666], [3.368, 2.534, 9.54], [9.577, 10.636, 6.869], [10.521, 8.503, 4.194], [1.794, 8.784, 10.451], [8.18, 9.672, 3.349], [7.162, 4.879, 3.427], [6.595, 7.733, 3.947], [9.492, 3.589, 2.82], [3.687, 10.442, 5.76], [6.148, 6.548, 1.415], [10.467, 2.756, 0.36], [3.18, 10.704, 9.391], [7.295, 8.284, 10.477], [5.99, 9.07, 1.737], [5.086, 4.474, 9.375], [6.8, 6.421, 6.305], [2.013, 7.6, 5.349], [8.554, 6.14, 8.235], [9.517, 6.904, 10.543], [4.646, 7.993, 10.438], [3.009, 6.346, 3.115], [7.194, 2.755, 7.438], [8.821, 4.364, 9.955], [2.672, 6.279, 0.529], [10.123, 2.412, 8.564], [1.473, 0.686, 4.727], [1.14, 0.458, 0.287], [2.621, 3.075, 4.524], [7.639, 2.384, 4.092], [5.927, 8.963, 6.189], [9.321, 9.013, 8.974], [2.453, 6.999, 8.5], [9.569, 9.309, 0.799], [1.798, 1.95, 6.981], [10.749, 6.034, 4.33], [8.903, 6.968, 2.563], [5.774, 10.324, 4.035], [3.575, 8.89, 3.676], [3.908, 3.618, 2.142], [1.522, 2.195, 2.271], [1.712, 10.224, 2.565], [0.725, 7.271, 2.122], [3.801, 1.145, 3.237], [1.145, 4.75, 2.041], [2.528, 4.442, 8.134]], "Si": [[1.897, 6.124, 1.909], [9.544, 5.725, 9.453], [5.818, 1.966, 7.277], [1.716, 10.297, 9.908], [1.568, 2.169, 5.418], [7.032, 1.772, 0.593], [6.629, 9.279, 3.179], [8.908, 8.409, 10.414], [10.323, 7.187, 3.242], [10.336, 9.617, 7.859], [8.396, 6.224, 6.626], [3.952, 3.725, 8.553], [5.956, 7.932, 0.539], [1.536, 5.717, 8.102], [7.86, 3.494, 2.948], [0.987, 0.671, 1.875], [3.096, 2.594, 3.025], [3.205, 7.474, 4.303], [9.44, 2.826, 9.936], [5.279, 10.362, 5.602], [5.921, 7.48, 5.493]]}}, "run_times": ["melt and quench on the learned potential PET-MAD-S 1.6 (with VASP's single points, to correct its pressure), 6 runs (97 to 104 atoms): 5,881 to 8,848 s each on 4 vCPUs (AMD EPYC).", "r²SCAN+rVV10 relaxation in VASP, 6 runs (97 to 104 atoms): 221 to 488 s each on 16 vCPUs (AMD EPYC, Intel Xeon).", "r²SCAN response to a field in VASP, 4 runs (97 to 104 atoms): 452 to 1,067 s each on 16 vCPUs (AMD EPYC, Intel Xeon).", "r²SCAN+rVV10 force constants in VASP, 4 runs (97 to 104 atoms): 366 to 718 s each on 16 vCPUs (AMD EPYC, Intel Xeon).", "r²SCAN+rVV10 elastic constants in VASP, 6 runs (97 to 104 atoms): 483 to 1,088 s each on 16 vCPUs (AMD EPYC, Intel Xeon).", "HSE06 levels in VASP, 4 runs (97 to 104 atoms): 100 to 178 s each on 16 vCPUs (AMD EPYC).", "r²SCAN optical spectrum in VASP, 4 runs (97 to 104 atoms): 344 to 556 s each on 16 vCPUs (AMD EPYC).", "r²SCAN response to a field in VASP (again, by damped steps, as the Born charges had missed their sum rule) (100 atoms): 1,380 s on 16 vCPUs (AMD EPYC)."]}